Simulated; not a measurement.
{"formula": "Ge4Se9", "space_group": "Pca2_1", "property": "point defect", "of": {"defect": "O on Se's site", "site": ["Se", "4a", 0.149, 0.2954, 0.0922]}, "method": {"name": "HSE06 supercell at one k-point, with the atoms relaxed from where r²SCAN+rVV10 left them after a search in PBEsol, and corrected for its size, with r²SCAN+rVV10's changes of energy in a larger supercell of 208 atoms", "program": "VASP 6.6.1, with our DFT code for the band gap and the permittivities, and pydefect 0.10.1 for the correction", "known_error": "This sort of defect wasn't checked systematically, but donors' levels deeper than 0.1 eV were 0.3 eV from measured ones on average, and anion vacancies' 0.5 eV; those tests had no larger supercell and no relaxation in the hybrid."}, "notes": ["An electron that might trap itself beside it wasn't sought. Only the nearest neighbours are listed, so longer bonds may be left out. An element's sites are numbered in the order in which the structure lists them.", "The remaining notes are on the crystal's structure and ground state.", "The gap in r²SCAN+rVV10 is typically 20 to 30% too narrow, by our tests."], "structure": {"cell": {"a": 17.842, "b": 7.03, "c": 12.094}, "sites": [["Ge", "4a", 0.0418, 0.1752, 0], ["Ge", "4a", 0.145, 0.6793, 0.498], ["Ge", "4a", 0.1691, 0.8101, 0.9217], ["Ge", "4a", 0.2261, 0.308, 0.934], ["Se", "4a", 0.0082, 0.329, 0.8312], ["Se", "4a", 0.0436, 0.8386, 0.9793], ["Se", "4a", 0.0525, 0.7569, 0.6317], ["Se", "4a", 0.1093, 0.8286, 0.3295], ["Se", "4a", 0.149, 0.2954, 0.0922], ["Se", "4a", 0.1466, 0.341, 0.4809], ["Se", "4a", 0.1774, 0.5366, 0.8083], ["Se", "4a", 0.2157, 0.0538, 0.8058], ["Se", "4a", 0.2432, 0.7878, 0.0811]], "relaxed_in": "r²SCAN+rVV10", "starting_structure": "a measured one from the Crystallography Open Database"}, "values": {"host_band_gap_eV": 2.36, "stable_charges": [0], "transition_levels": []}, "ground_state": {"method": "r²SCAN+rVV10", "program": "our DFT code", "energy_above_hull_meV_per_atom": 6, "magnetic_order": "none"}, "notes_on_the_results": {"notes": ["Charges from +2 to −2 were calculated, in a supercell of 104 atoms whose images lie 14.0 Å apart. There, at one mean-value k-point, away from Γ, VASP relaxed 72 defect structures with PBEsol, and then, with r²SCAN+rVV10, the best at each charge that the defect held. A relaxation stops, often at its first step in the second functional, once it is predicted to gain under 4 meV more in the first or 8 meV in the second, and that gain is counted. One that runs out of steps may have up to 50 meV left. The size correction (after Kumagai and Oba) uses a static permittivity taken as 5.4 to 10.0 by axis. In our DFT code's perturbation theory with r²SCAN a polar vibration is too near zero in frequency to fix the permittivity, and that vibration is taken as real and very soft. Each of three sites of Se had its own search through the charges. The numbers here are for the site Se5, on which the defect costs least in r²SCAN+rVV10, to within 0.1 eV, in mid-gap. Of the nine sites that Se has, only three were calculated.", "VASP then relaxed the perfect cell and four of the defect's structures in HSE06, on the same lattice but without dispersion forces. The perfect cell's atoms moved by up to 0.05 Å, which gained 0.16 eV, and the defect's structures were given the same moves beforehand. The valence-band top is the perfect cell's highest level, moved by r²SCAN's step from its k-point to the true top. The gap of 2.36 eV is HSE06's by our DFT code on r²SCAN's structure, plus the 0.08 eV by which relaxing widened it at the cell's k-point.", "With r²SCAN+rVV10, VASP also relaxed the states that are stable or nearly so in a larger supercell, of 208 atoms whose images lie 18.5 Å apart, and corrected them likewise. That changed their energies by −0.01 eV at 0 and −0.12 eV at −2. HSE06 wasn't run in that cell, and its energies at those charges are given the same changes.", "The defect is neutral at every Fermi level, with no level found in the gap. No positive state was found to be stable in the gap (though the crossing (+2/0) lies only 0.19 eV inside the valence band). No negative state was found to be stable in the gap (though the crossing (0/−2) lies only 0.08 eV inside the conduction band).", "Counting from the valence-band top, the study from r²SCAN+rVV10's energies, in HSE06's gap of 2.28 eV on r²SCAN's structure, has (0/−2) unsettled at 2.21 eV.", "At a charge of 0, it has 2 Ge at 1.80 Å, where Se had 2 Ge at 2.35 Å, and lies 0.8 Å off the site.", "At a charge of −2 it can rearrange, but the best such structure that was found misses being stable by 0.17 eV where it comes nearest: it has 2 Ge at 1.75 to 1.88 Å, where Se had 2 Ge at 2.35 Å, and lies 0.8 Å off the site, and one Se atom has moved 0.7 Å off its site.", "The defect's own relaxation in HSE06 gained 0.06 eV at +2, 0.05 eV at +1, 0.02 eV at 0 and 0.07 eV at −2.", "The levels on the other sites are only for information, and are from r²SCAN+rVV10's energies in the first supercell, counted from HSE06's valence-band top. On Se7 it costs 0.03 eV less in mid-gap, and has no level in the gap. On Se6 it costs 0.12 eV more in mid-gap, and has (0/−2) unsettled at 2.19 eV. So a lower state on another site may have been missed."]}, "run_times": {"this_property": ["Our DFT code, r²SCAN single point (52 atoms, 8 k-points): 72 s on 4 vCPUs (AMD EPYC).", "Our DFT code, r²SCAN single point (52 atoms, 36 k-points): 72 s on 16 vCPUs (AMD EPYC).", "Our DFT code, r²SCAN single point with band energies, 3 runs (52 atoms): from 37 s (8 k-points, bands at 4 k-points) to 88 s (8 k-points, bands at 27 k-points) on 16 vCPUs (AMD EPYC), summing to 2.9 min.", "Our DFT code, HSE06 single point (52 atoms, 4 k-points): 8.1 min on 32 vCPUs (AMD EPYC).", "Our DFT code, r²SCAN DFPT Γ-point phonons, permittivity and Born charges with their ground state (52 atoms, 12 k-points, further k-points of its own for the field's response): 16 min on 16 vCPUs (AMD EPYC).", "pydefect, finite-size charge corrections, 81 runs: 2 to 3 s each on 4 vCPUs, summing to 3.2 min.", "Its runs, timed or not, include those on the perfect crystal, and the semilocal search for the defect's structures."]}}